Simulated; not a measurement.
{"formula": "ScPt9In2", "space_group": "P4/mmm", "property": "plasma frequency and Fermi velocity", "method": {"name": "r²SCAN", "program": "The DFT code and BoltzTraP2 26.3.1", "known_error": "In our tests on 28 metals, its plasma frequencies missed the measured ones by 13% in the median and were mostly too high, most of all in the magnets Fe and FeSn, at 1.7 and 2.6 times the measured."}, "notes": ["BoltzTraP2 interpolated the bands from 270 irreducible k-points. The sums over the Fermi surface are at 300 K, without spin–orbit coupling. The plasma frequency is Drude's, unscreened. All electrons are taken to have one mean free path λ, which isn't calculated. Correlations that make electrons heavier are left out."], "structure": {"cell": {"a": 4.002, "c": 12.007}, "sites": [["Sc", "1a", 0, 0, 0], ["Pt", "1c", 0.5, 0.5, 0], ["Pt", "2e", 0, 0.5, 0.5], ["Pt", "2h", 0.5, 0.5, 0.3319], ["Pt", "4i", 0, 0.5, 0.1634], ["In", "2g", 0, 0, 0.3335]], "relaxed_in": "r²SCAN", "starting_structure": "a calculated one from the Alexandria database"}, "values": {"plasma_frequency_eV": 3.94, "rms_fermi_velocity_1e5_m_per_s": 3.56, "resistivity_times_mean_free_path_1e-16_ohm_m2": 12.4, "lowest_plasma_frequency_eV": 3.47, "highest_plasma_frequency_eV": 4.15, "resistivity_times_mean_free_path_along_best_axis_1e-16_ohm_m2": 11.2, "resistivity_times_mean_free_path_along_worst_axis_1e-16_ohm_m2": 15.8}, "ground_state": {"method": "r²SCAN", "program": "dft", "energy_above_hull_meV_per_atom": 1, "magnetic_order": "none"}, "notes_on_the_results": {"notes": ["The plasma frequency is 4.15 eV in the ab plane and 3.47 along c, with a root mean square of 3.94. On their own k-mesh, these sums have 0.75 states per eV and atom at the Fermi level.", "The resistivity times λ is 11.2 × 10⁻¹⁶ Ω m² in the ab plane and 15.8 along c, with a harmonic mean of 12.4."]}, "run_times": {"this_property": ["r²SCAN single point with band energies (12 atoms, 256 k-points, bands at 50 k-points): 26 s on 4 vCPUs (AMD EPYC).", "r²SCAN single point with band energies, 4 runs (12 atoms, 256 k-points): from 13 s (bands at 115 k-points) to 34 s (bands at 320 k-points) on 16 vCPUs (AMD EPYC), summing to 91 s.", "BoltzTraP2, band interpolation and Boltzmann transport, 3 runs (12 atoms, 9 bands): from 6 s (50 irreducible k-points) to 7 s (270 irreducible k-points) on 4 vCPUs (AMD EPYC), summing to 19 s.", "Together these used 27 vCPU-minutes."]}}